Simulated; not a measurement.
{"formula": "BaCu4S3", "space_group": "Cmcm", "property": "point defect", "of": {"defect": "Ba vacancy"}, "method": {"name": "HSE06 supercell at one k-point, with the atoms held where r²SCAN left them after a search in PBEsol, and corrected for its size", "program": "VASP 6.6.1, with our DFT code for the band gap and the permittivities, and pydefect 0.10.1 for the correction", "known_error": "This sort of defect wasn't checked systematically, but donors' levels deeper than 0.1 eV were 0.3 eV from measured ones on average, and anion vacancies' 0.5 eV."}, "notes": ["Charges from +2 to −2 were calculated, in a supercell of 80 atoms whose images lie 10.1 Å apart. There, at one mean-value k-point, away from Γ, VASP relaxed 16 defect structures with PBEsol, and then, with r²SCAN, the best at each charge that the defect held. A relaxation stops, often at its first step in the second functional, once it is predicted to gain under 4 meV more in the first or 8 meV in the second, and that gain is counted. One that runs out of steps may have up to 50 meV left. The size correction (after Kumagai and Oba) uses a static permittivity of 14 to 29 by axis, from our DFT code's perturbation theory with r²SCAN. That functional gives this crystal a direct gap of only 0.46 eV, so the permittivity is a rough one, from a coarse k-mesh that avoids the points of high symmetry.", "At a charge of 0 or above, the vacancy's holes can bond the anions around it in many ways. So further starting structures brought those anions together, or moved one towards the empty site. The most promising new structures, if any, were also relaxed in r²SCAN, and count where it finds them clearly lower. A still lower one isn't ruled out.", "A shallow level's depth isn't the hybrid's own, since the model takes its mass and permittivity from the study in r²SCAN.", "The remaining notes are on the crystal's structure and ground state.", "r²SCAN puts Cu's and Ag's filled d levels too high, so such a compound's gap is typically 0.6 to 1.1 eV too narrow, and can close."], "caution": "Some of these results are doubtful; see the notes after them.", "values": {"host_band_gap_eV": 0.88, "stable_charges": [0, -1, -2], "transition_levels": [{"charges": "0/-1", "above_valence_band_eV": 0.01, "below_conduction_band_eV": 0.87, "kind": "shallow acceptor"}, {"charges": "-1/-2", "above_valence_band_eV": 0.06, "below_conduction_band_eV": 0.82, "kind": "shallow acceptor"}]}, "structure": {"cell": {"a": 3.93, "b": 14.476, "c": 10.099}, "sites": [["Ba", "4c", 0, 0.2544, 0.25], ["Cu", "8f", 0, 0.092, 0.5218], ["Cu", "8f", 0, 0.5026, 0.1267], ["S", "4c", 0, 0.9422, 0.25], ["S", "8f", 0, 0.3504, 0.5513]], "relaxed_in": "r²SCAN", "starting_structure": "a measured one from the Crystallography Open Database"}, "ground_state": {"method": "r²SCAN", "program": "our DFT code", "energy_above_hull_meV_per_atom": 9, "magnetic_order": "none"}, "notes_on_the_results": {"notes": ["The perfect crystal gains by a distortion that a defect or a carrier set off in another calculation, so it is probably unstable at 0 K, and these numbers are for the undistorted form.", "VASP then ran HSE06 on two of the defect's structures and on the perfect cell, with the atoms held. Those are the states that were stable in r²SCAN or might become so, and the hybrid hasn't tested any other charge. The valence-band top is the perfect cell's highest level, moved by r²SCAN's step from its k-point to the true top, and the gap of 0.9 eV is HSE06's by our DFT code.", "As the Fermi level rises through the gap, the defect's charge goes from 0 to −1, then −2. (0/−1) is shallow: no deeper state of its hole was found, and a hydrogen-like model with a calculated band mass of 0.47 free-electron masses binds it by roughly 0.015 eV. (−1/−2) is shallow: no deeper state of its hole was found, and a hydrogen-like model with a calculated band mass of 0.47 free-electron masses binds it by roughly 0.061 eV. No positive state was found to be stable in the gap.", "Counting from the valence-band top, the study from r²SCAN's energies, in the same gap, has (0/−1) shallow, about 0.015 eV from the valence-band top by a hydrogen-like model; (−1/−2) shallow, about 0.061 eV from the valence-band top by a hydrogen-like model.", "At a charge of −2, its 8 nearest S (at first 3.19 to 3.35 Å away) move about 0.05 Å outwards, and its 8 nearest Cu (at first 3.61 to 3.80 Å away) move by under 0.05 Å on average.", "In HSE06 some of the charge is in a band at a charge of −1, so that state is left out.", "These further numbers aren't settled. A state at a charge of −1 isn't counted, since some of the charge is in a band. If it is counted, then by HSE06's own states, at −1 and −2, (−1/−2) lies 0.21 eV above the valence-band top. The energy of so spread a hole depends on the cell. At its one k-point, the perfect crystal's highest filled level lies 0.11 eV below the valence-band top, and the hole gains up to 0.09 eV by exchange with itself."]}, "run_times": {"this_property": ["Our DFT code, r²SCAN single point (16 atoms, 48 k-points): 18 s on 4 vCPUs (AMD EPYC).", "Our DFT code, HSE06 single point with band energies (16 atoms, 81 k-points, bands at 1 k-point): 3.9 min on 16 vCPUs (AMD EPYC).", "Our DFT code, HSE06 single point (16 atoms, 81 k-points): 3.2 min on 16 vCPUs (AMD EPYC).", "Our DFT code, r²SCAN single point with band energies (16 atoms, 81 k-points, bands at 4 k-points): 20 s on 4 vCPUs (AMD EPYC).", "Our DFT code, r²SCAN DFPT permittivity and Born charges with their ground state (16 atoms, 48 k-points): 6.2 min on 16 vCPUs (AMD EPYC).", "Our DFT code, r²SCAN DFPT Γ-point phonons with their ground state (16 atoms, 48 k-points): 50 min on 16 vCPUs (AMD EPYC).", "pydefect, finite-size charge corrections, 9 runs: 2 to 3 s each on 4 vCPUs, summing to 25 s.", "Its runs, timed or not, include those on the perfect crystal, and the semilocal search for the defect's structures."]}}